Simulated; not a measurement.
{"formula": "NbW", "space_group": "P4/nmm", "property": "optical response and colour of a metal", "method": {"name": "r²SCAN", "program": "dft", "known_error": "In our tests on 21 metals, its reflectance near 633 nm missed the measured one by 4 percentage points in the median, but by 19 to 28 in copper, TiN and AuAl₂, and in an earlier test by 38 in VN."}, "notes": ["The spectrum is that of independent particles, without local fields or spin–orbit coupling. The free electrons' damping isn't calculated, but taken as 0.1 eV. The transitions between bands are smeared by 0.1 eV, and their lifetimes, which would smooth peaks and dips, are left out.", "A reflectance is a flat surface's at normal incidence, and the colour is that of its mirror reflection in daylight. They and ε are means over polarisations. The film is free-standing and has that mean ε, and the sunlight is AM1.5G. The sphere is far smaller than the wavelength, and a value for a range is a mean over photon energy.", "The lowest plasmon is taken as the first energy at which ε₁ rises through zero with an ε₂ under 2, or under 5 if that zero is sharp. The strongest peak of energy loss can lie far higher. Over 8 eV ε₁ often grazes zero, so the plasmon can be many eV wide, and another zero could have counted. Its energy hasn't been tested against measurement."], "values": {"unscreened_plasma_energy_of_free_electrons_eV": 7.6, "least_unscreened_plasma_energy_over_polarisations_eV": 7.4, "polarisation_of_plasmon_and_onset": "none, as they are those of the mean ε", "lowest_plasmon_eV": 14.68, "interband_onset_eV": null, "reflectance_percent": {"450 nm": 55, "550 nm": 56, "633 nm": 59, "650 nm": 59}, "permittivity_at_633_nm": {"ε1": -2.9, "ε2": 24}, "interband_ε2": {"0.5 eV": 69, "0.75 eV": 40, "1 eV": 25, "1.25 eV": 22, "1.5 eV": 25, "2 eV": 23, "3 eV": 21, "5 eV": 24}, "plasmonic_quality_−ε1/ε2_at_633_nm": 0.12, "colour_CIELAB": {"L*": 80, "a*": 1, "b*": 2, "C*": 2}, "sunlight_absorbed_by_an_opaque_piece_percent": 34, "daylight_through_a_10_nm_film_percent": 19, "width_of_hyperbolic_range_eV": 0.0, "absorption_of_a_small_sphere_in_water_um2_per_um3": {"400 to 700 nm": 12, "700 to 1350 nm": 4.4}, "mean_interband_ε2_from_800_to_2500_nm": 33}, "structure": {"origin_choice": 2, "cell": {"a": 4.546, "c": 6.495}, "sites": [["Nb", "2a", 0.75, 0.25, 0], ["Nb", "2c", 0.25, 0.25, 0.2542], ["W", "2b", 0.75, 0.25, 0.5], ["W", "2c", 0.25, 0.25, 0.7424]], "relaxed_in": "r²SCAN", "starting_structure": "a calculated one from the Alexandria database"}, "ground_state": {"method": "r²SCAN", "program": "dft", "energy_above_hull_meV_per_atom": 10, "magnetic_order": "none"}, "notes_on_the_results": {"notes": ["The free electrons' plasma energy is 7.60 eV (7.7 across c and 7.4 along c). The mean ε₁ first rises through zero at 2.50 eV, but with an ε₂ of 22 that is too damped to count as a plasmon. The lowest zero that is sharp, or has little loss, is the plasmon at 14.68 eV.", "Up to 8 eV, the mean ε₂ of the transitions between bands has a local peak of 26 at 5.2 eV. It is already over 1 at 0.3 eV, the lowest energy that is looked at, so no onset is given. A clear window, in which it stays under 1 just above the plasmon, is looked for only where the plasmon lies under 5 eV.", "Between 0.5 and 5 eV, a small sphere of it in water absorbs with its most prominent peak at 3.81 eV, where its cross-section for each volume is 27 μm² per μm³ and ε is 0.50 + 14i for the polarisation that absorbs most. The sphere's plasmon needs ε₁ near −3.5 and a small ε₂.", "From 2.29 eV to 2.59 eV, ε₁ is negative for one polarisation and positive for another, and that is the widest of several such stretches. But to count as hyperbolic it has to be larger in size than ε₂ in both, and no such range is 0.05 eV wide. Within that stretch it comes nearest at 2.37 eV, where ε is −0.20 + 22i across c and 0.20 + 23i along c.", "The remaining notes are on the crystal's structure and ground state.", "The crystal lies 10 meV per atom above another structure of this formula, one from OQMD in space group Fd-3m."]}, "run_times": {"this_property": ["r²SCAN single point with independent-particle optics (8 atoms, 490 k-points, 245-point k-mesh for the optics, 137 bands, k·p interpolation between the k-points): 2.5 min on 4 vCPUs (Intel Xeon)."]}}